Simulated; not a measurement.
{"fragment": "CH3CCH3", "formula": "C3H6", "face": "Ni₂Al₃(10-11)", "about": "Part of a network of reactions for the thermal atomic layer deposition of Ni2Al3 on itself. The slab was cut from the crystal at rev-vdW-DF2's lattice (a = 4.023, c = 4.895 Å), and is 8.5 Å thick, with its lowest 56% of atoms held and Al outermost. In rev-vdW-DF2 it had the lowest surface energy of 27 endings of 9 low-index faces that aren't polar, each in its smallest cell, at chemical potentials midway between those of the film's equilibria with its two neighbouring solids. In rev-vdW-DF2's tests of this slab with Cl, CO and an adatom, a finer k-mesh than the energies' moved an energy of adsorption by up to 0.01 eV (0.9%), a wider cell (where the site was the same) by 0.01 eV (0.9%), and more held layers by 0.04 eV (2.9%), where the percentages are of those energies' mean size.", "method": "Plane-wave PAW DFT. rev-vdW-DF2 made the structures and vibrations, from starts that learned potentials proposed, and r²SCAN+rVV10, optB88-vdW and RPBE are single points on those structures. optB88-vdW is close kin to rev-vdW-DF2, so their agreement shows little, and RPBE has no dispersion, so it binds large fragments too weakly. A star marks what is adsorbed. Each fragment is alone in its cell on a clean face, where a film that grows is crowded and rough. Energies are electronic, with no zero-point energy unless they say so. The slab is Al60Ni30, with its lowest 50 atoms held, in a cell of 1.21 nm² by 25 Å, with a dipole correction. Its k-mesh is 2×2 shifted for structures and 3×3 for energies, which are extrapolated from a Gaussian smearing of 0.2 eV. Each energy had a search for lower electronic states. rev-vdW-DF2's also tested for a magnet, and the other methods have spin only where it found one. Free molecules and solids were relaxed in rev-vdW-DF2 too, in cells and meshes of their own, and each method has one cutoff for them and the slab. Atoms count as bonded within 1.22 times the sum of their covalent radii plus 0.1 Å, and hollows of different stacking aren't told apart. Wavenumbers are with the slab held still, so by the reduced mass the stretch of a bond to one of its atoms is too low, by up to about half where that atom is much the lighter.", "search": "The learned potential PET-MAD relaxed 112 starts, which were made by docking it at random sites. It then tried 64 changes to the lowest. Another learned potential relaxed 144 more starts. DFT relaxed 3 of the proposed structures.", "known_errors": ["Against 9 binding energies of H, O and small molecules on Ru, Rh and Ir, derived from measurements, the mean absolute error was 0.33 eV (29% of the mean size) in rev-vdW-DF2, 0.49 (43%) in r²SCAN+rVV10, 0.33 (29%) in optB88-vdW and 0.29 (25%) in RPBE. In rev-vdW-DF2, all of them were too strong. RPBE's error is mostly that of NH₃ and two alkanes, which it binds too weakly or not at all. In rev-vdW-DF2, 7 differences between them of over 0.2 eV (0.61 on average) were 25% off, and 100% had the right sign. So rev-vdW-DF2 missed our pass mark (0.2 eV and 25%, with differences under 50% off and 85% right in sign). Trends between faces are barely tested. No measured case had a halogen, a precursor or a large ligand, or was on Mo or a compound.", "A random 75 early fragments were searched again, about three times as hard and from another seed. In rev-vdW-DF2 that found a state over 0.1 eV lower (3% of a mean formation energy) in 6 of them, by at most 0.8 eV. The larger ones among them had had about 50 to 65 starts on PET-MAD, where later ones have 112."], "formation_energy_eV": {"reaction": "3 CH4(g) → CH3CCH3* + 3 H2(g)", "rev-vdW-DF2": 1.6, "r²SCAN+rVV10": 1.9, "optB88-vdW": 1.53, "RPBE": 2.42, "range": "0.89 eV, 48% of their mean size (0.37 eV without RPBE)", "signs": "agree"}, "in_rev-vdW-DF2": {"bonded": "C to 2 Al", "bonds_to_the_slab_Å": {"C5–Al(s)": [2.06, 2.07]}, "own_bonds_Å": {"C1–H2": 1.11, "C1–H3": 1.11, "C1–H4": 1.11, "C1–C5": 1.53, "C5–C6": 1.53, "C6–H7": 1.11, "C6–H8": 1.11, "C6–H9": 1.11}, "bader_charge_e": -1.3, "bader_charges_e": {"C1": 0.01, "H2": -0.06, "H3": -0.01, "H4": -0.02, "C5": -1.15, "C6": 0.02, "H7": -0.06, "H8": -0.02, "H9": -0.01}, "work_function_eV": {"clean": 3.87, "with_it": 3.95}, "largest_move_of_a_slab_atom_Å": 0.54, "wavenumbers_cm-1": "106 128 132 261 264 274 281 407 452 870 925 967 1024 1062 1115 1334 1353 1399 1418 1423 1436 2850 2855 2899 2903 2908 2913", "poses_and_their_eV_above_it_on_the_structures_mesh": [["C to 2 Al", 0.0], ["C to 2 Al", 0.27], ["C to 2 Al", 0.8]], "structure_Å": "C1 0.00 0.00 2.79; H2 -0.25 0.92 2.24; H3 -0.85 -0.20 3.48; H4 0.87 0.24 3.43; C5 0.28 -1.20 1.89; C6 0.62 -2.39 2.79; H7 0.83 -3.32 2.23; H8 1.51 -2.18 3.41; H9 -0.21 -2.62 3.48; Al(s) -1.03 -1.52 0.33; Al(s) 1.57 -0.90 0.29"}, "run_times": ["a search for a fragment's poses with the learned potential PET-MAD (99 atoms): 583 s on 16 vCPUs (AMD EPYC).", "relaxations with a learned potential, and not DFT (99 atoms): 24 s on one shared H100.", "rev-vdW-DF2 relaxation of a slab, 4 runs (90 to 99 atoms): 31 to 114 s each on 16 vCPUs (AMD EPYC).", "rev-vdW-DF2 single point on a slab, with a search for lower electronic states, 3 runs (90 to 99 atoms): 43 to 650 s each on 16 vCPUs (AMD EPYC, Intel Xeon).", "r²SCAN+rVV10 single point on a slab, with a search for lower electronic states, 2 runs (90 to 99 atoms): 135 to 176 s each on 16 vCPUs (AMD EPYC).", "optB88-vdW single point on a slab, with a search for lower electronic states, 2 runs (90 to 99 atoms): 32 to 57 s each on 16 vCPUs (AMD EPYC).", "RPBE single point on a slab, with a search for lower electronic states, 2 runs (90 to 99 atoms): 36 to 42 s each on 16 vCPUs (AMD EPYC).", "rev-vdW-DF2 force constants of an adsorbate by finite differences in the DFT code, 2 runs (99 atoms): 477 to 551 s each on 16 vCPUs (Intel Xeon)."]}